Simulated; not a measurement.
{"formula": "Ca2AgRh3O8", "space_group": "R3m", "property": "a calculation that gave no result", "of": {"calculation": "a fit to the energies of spin orders", "settings": {"transition": "Néel"}}, "method": {"name": "a fit to the energies of spin orders, for the crystal as relaxed in r²SCAN", "program": "The DFT code for the ground state"}, "notes": ["The remaining notes are on the crystal's structure and ground state.", "r²SCAN can choose the wrong magnetic order, or give one to a crystal that really has none."], "caution": "The crystal's structure or ground state is in some doubt; see the notes after the results.", "structure": {"cell": {"a": 6.262, "c": 15.953}, "sites": [["Ag", "3a", 0, 0, 0], ["Ca", "3a", 0, 0, 0.2499], ["Ca", "3a", 0, 0, 0.6308], ["Rh", "9b", 0.1672, 0.8328, 0.4618], ["O", "3a", 0, 0, 0.3968], ["O", "3a", 0, 0, 0.8591], ["O", "9b", 0.1495, 0.8505, 0.7327], ["O", "9b", 0.1855, 0.8145, 0.1951]], "relaxed_in": "r²SCAN", "starting_structure": "a calculated one from the Alexandria database"}, "ground_state": {"method": "r²SCAN", "program": "dft", "energy_above_hull_meV_per_atom": 69, "magnetic_order": "antiferromagnetic"}, "notes_on_the_results": {"notes": ["Like atoms have unlike moments in this crystal, so its orders don't differ by their spins' directions alone.", "The remaining notes are on the crystal's structure and ground state.", "In its magnetic order, a distortion shifts atoms by up to 0.01 Å, which is averaged out in the structure that is given.", "Without a U, the gap in r²SCAN of a compound with moments on an open d shell can be several times too narrow.", "The ground state leaves out spin–orbit coupling, which is strong on Rh, and can change or remove the moments, and with them the order and any gap."]}}